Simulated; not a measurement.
{"formula": "Mo3Sb7", "space_group": "Im-3m", "property": "the elastic constants, and the bulk, shear and Young's moduli, in a hybrid", "method": {"name": "small strains in a hybrid, starting from the crystal as relaxed in HSEsol", "program": "dft", "run_in": "HSEsol", "as_run": ["The DFT code strained the relaxed crystal in HSEsol. Its stresses are corrected for a coarse k-mesh by runs of r²SCAN. r²SCAN has next to no gap there, so a second coarse mesh checks that correction."], "in_general": "The crystal is strained slightly along each independent direction, in the hybrid that relaxed it and its own magnetic order. Each cell's atoms are relaxed on a coarse k-mesh, and r²SCAN's change of stress on a fine one corrects for that, except in a magnetic or correlated insulator, or where a strain nearly closes r²SCAN's gap. The moduli are Hill's means at 0 K. The DFT code relaxes the crystal and each strained cell's atoms, and gives the stresses. Our own scripts combine them and fit the constants.", "caveats": ["Those differ slightly, which adds to the error of any difference between the runs, and can by itself fail a check."]}, "caution": "Some of these results are doubtful; see the notes after them.", "structure": {"cell": {"a": 9.476}, "sites": [["Mo", "12e", 0.3421, 0, 0], ["Sb", "12d", 0.25, 0, 0.5], ["Sb", "16f", 0.1601, 0.1601, 0.1601]], "relaxed_in": "HSEsol", "starting_structure": "a calculated one from the Alexandria database"}, "values": {"bulk_modulus_in_GPa": 140, "shear_modulus_in_GPa": 61, "Young's_modulus_in_GPa": 160}, "notes_on_the_results": {"notes": ["The DFT code strained the relaxed crystal in HSEsol. Its stresses are corrected for a coarse k-mesh by runs of r²SCAN. r²SCAN has next to no gap there, so a second coarse mesh checks that correction.", "Elastic constants in GPa (atoms relaxed under strains of about 2%): C₁₁ = 194, C₁₂ = 113, C₄₄ = 81.0.", "A polycrystal, by Hill's mean: bulk modulus 140 GPa, shear modulus 61.1 GPa, Young's modulus 160 GPa, Poisson's ratio 0.31.", "A strain moves atoms by up to 0.13 Å, so a constant may depend on the strain's size.", "With 27 k-points on the coarse mesh in place of 8, the bulk and shear moduli are 140 and 60.7 GPa, and single strains' stiffnesses move by up to 2%.", "Held at HSEsol's lattice and not its own, and with its atoms relaxed, r²SCAN gives a bulk modulus of 143 GPa and a shear modulus of 61.7 GPa."], "on_the_method": {"caveats": ["With 27 k-points on the coarse mesh in place of 8, the bulk and shear moduli are 140 and 60.7 GPa, and single strains' stiffnesses move by up to 2%."]}}, "run_times": {"this_calculation": ["r²SCAN relaxation in a fixed cell for the elastic constants, 3 runs (20 atoms, 7×7×7 k-mesh): from 1.7 min (5 steps) to 2.9 min (8 steps) on 16 vCPUs (AMD EPYC), summing to 7.0 min.", "HSEsol relaxation in a fixed cell for the elastic constants, 2 runs (20 atoms, 2×2×2 k-mesh): 4.4 min (7 steps) and 20 min (13 steps) on 16 vCPUs.", "r²SCAN single point for the elastic constants, 4 runs (20 atoms): from 6 s (2×2×2 k-mesh) to 8 s (3×3×3 k-mesh) on 4 vCPUs (AMD EPYC), summing to 28 s.", "r²SCAN single point for the elastic constants, 2 runs (20 atoms, 7×7×7 k-mesh): 18 to 23 s each on 16 vCPUs (AMD EPYC).", "HSEsol single point for the elastic constants, 2 runs (20 atoms, 3×3×3 k-mesh): 96 s to 2.0 min each on 16 vCPUs (AMD EPYC).", "Together these used 9.7 vCPU-hours."]}}